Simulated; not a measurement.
{"formula": "Na2CaPuCl8", "space_group": "P2/m", "property": "effective masses", "method": {"name": "r²SCAN+rVV10 without spin–orbit coupling or phonons, as the bare bands' conductivity masses, averaged over each edge's carriers at 300 K", "program": "The DFT code and BoltzTraP2 26.3.1"}, "notes": ["A carrier's mass is the harmonic mean over directions.", "The distance to the next band is the least at one k-point, among the states within 0.1 eV of the edge.", "A density-of-states mass is that of one band with both spins which would hold as many carriers.", "The moments are held in their order, which a real crystal may have lost at 300 K. Another order, even of nearly the same energy, can halve or double a heavy mass.", "Values are capped at 50 mₑ. A heavier mass is only rough, and the interpolation's noise can make it far too light.", "In reality an actinide's 5f bands are much changed by spin–orbit coupling and by correlation, which are left out, so the figures for any edge that is made of them are only a rough guide.", "Coordinates of k are in the reciprocal axes of the conventional cell.", "The remaining notes are on the crystal's structure and ground state.", "A partly filled 5f shell has several states in r²SCAN, and a calculation can end in one that is up to 0.1 eV per atom above the lowest, with another gap and another ranking of the magnetic orders.", "r²SCAN puts the filled 5f levels of plutonium too high and the empty ones too low, so the real gap may be much wider than r²SCAN's, as it was by 1.5 to 2 eV in our tests of three dioxides.", "r²SCAN+rVV10 can choose the wrong magnetic order, or give one to a crystal that really has none."], "caution": "Some of these results are doubtful; see the notes after them.", "values": {"electron_mass_mₑ": 12, "electron_masses_by_direction_mₑ": {"along [101]": 4.1, "at 3° from [10−1]": "over 50", "along b": "over 50"}, "electron_density_of_states_mass_mₑ": 10, "effective_density_of_conduction_states_at_300_K_per_cm3": 8.4e+20, "conduction_bottom_at": "zone-boundary point k = (0.5, 0.5, 0)", "distance_to_the_next_conduction_band_of_its_spin_eV": 0.06, "distance_to_the_conduction_bottom_of_the_other_spin_eV": 1.1, "hole_mass_mₑ": 16, "hole_masses_by_direction_mₑ": {"at 22° from [101]": 9.0, "at 19° from [10−1]": 14, "along b": "over 50"}, "hole_density_of_states_mass_mₑ": 8.0, "effective_density_of_valence_states_at_300_K_per_cm3": 5.7e+20, "valence_top_at": "zone-boundary point k = (0.5, 0, 0)", "distance_to_the_next_valence_band_of_its_spin_eV": 0.09, "distance_to_the_valence_top_of_the_other_spin_eV": 0.02}, "structure": {"cell": {"a": 6.119, "b": 8.283, "c": 6.458, "beta": 91.86}, "sites": [["Na", "2i", 0, 0.2368, 0], ["Ca", "1g", 0.5, 0, 0.5], ["Pu", "1h", 0.5, 0.5, 0.5], ["Cl", "2m", 0.2376, 0, 0.1722], ["Cl", "2n", 0.2459, 0.5, 0.171], ["Cl", "4o", 0.2694, 0.265, 0.6529]], "relaxed_in": "r²SCAN+rVV10", "starting_structure": "a calculated one from the Alexandria database"}, "ground_state": {"method": "r²SCAN+rVV10", "program": "dft", "energy_above_hull_meV_per_atom": 39, "magnetic_order": "ferromagnetic", "kind_of_order_is_decided_in_this_method": false}, "notes_on_the_results": {"notes": ["The conduction band comes within 0.02 eV of its bottom at the zone-boundary point k = (0.5, 0, 0) too.", "Electrons, whose edge lies at the zone-boundary point k = (0.5, 0.5, 0): 4.09 mₑ along [101], 270 at 3° from [10−1] and 770 along b, with a harmonic mean of 12.0. Their band comes within 0.02 eV of that edge at the zone-boundary point k = (0.5, 0, 0), where the gap counts as direct. Their density-of-states mass, that of one band with both spins which would hold as many carriers as all their valleys do, is 10.4 mₑ. At the edge's own wavevector, the next band of its spin lies 0.20 eV higher. Among the states within 0.1 eV of the edge, that vertical distance falls to about 0.06 eV. The other spin's edge lies about 1.10 eV higher.", "Holes, whose edge lies at the zone-boundary point k = (0.5, 0, 0): 9.03 mₑ at 22° from [101], 14.4 at 19° from [10−1] and 95 along b, with a harmonic mean of 15.7. Their density-of-states mass, that of one band with both spins which would hold as many carriers as all their valleys do, is 7.99 mₑ. At the edge's own wavevector, the next band of its spin lies 0.39 eV lower. Among the states within 0.1 eV of the edge, that vertical distance falls to about 0.09 eV. The other spin's edge lies about 0.02 eV lower.", "The gap of these bands, 0.94 eV, is well under HSE06's, 1.99, so their edges may be other states than the real ones, or have other shapes.", "The remaining notes are on the crystal's structure and ground state.", "The ground state's moments on plutonium are the spins alone, without the orbital moments that spin–orbit coupling brings. The real moments on plutonium, and their order, may be quite different, or they may vanish.", "The magnetic order is undecided, since the lowest states are too close to rank with confidence."], "on_the_method": {"known_error": "We have no test on magnets or on bands as narrow as its electrons' and holes', whose masses depend strongly on the functional, and whose real carriers often hop as small polarons."}}, "run_times": {"this_property": ["r²SCAN+rVV10 single point with band energies, 4 runs (12 atoms, 120 k-points, spin-polarised): from 52 s (bands at 320 k-points) to 3.1 min (bands at 285 k-points) on 16 vCPUs, summing to 7.0 min.", "BoltzTraP2, band interpolation and Boltzmann transport (12 atoms, 14 bands, 311 irreducible k-points): 4 s on 4 vCPUs (AMD EPYC).", "Together these used 1.9 vCPU-hours."]}}